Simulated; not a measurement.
{"formula": "BiScO3", "space_group": "C2/c", "property": "second-order optical susceptibility", "method": {"name": "the symmetry of the structure as r²SCAN relaxed it, within 0.03 Å", "program": "dft", "known_error": "It is exact for that structure, but the relaxation can lose a weak distortion, and can't find one that the starting structure's symmetry forbids."}, "notes": ["The values leave out spin–orbit coupling.", "The remaining notes are on the crystal's structure and ground state.", "With spin–orbit coupling a gap in r²SCAN is usually too narrow, so it needn't be nearer the real one than the gap without."], "structure": {"cell": {"a": 9.889, "b": 5.833, "c": 10.063, "beta": 108.47}, "sites": [["Bi", "8f", 0.1354, 0.1826, 0.6337], ["Sc", "4c", 0.25, 0.25, 0], ["Sc", "4e", 0, 0.2479, 0.25], ["O", "8f", 0.0809, 0.182, 0.082], ["O", "8f", 0.1474, 0.0317, 0.8344], ["O", "8f", 0.1602, 0.4642, 0.3673]], "relaxed_in": "r²SCAN", "starting_structure": "a calculated one from the Materials Project"}, "values": {"powder_d_pm_per_V": 0.0, "largest_d_with_pump_and_harmonic_polarised_alike_pm_per_V": 0.0}, "ground_state": {"method": "r²SCAN", "program": "dft", "energy_above_hull_meV_per_atom": 25, "magnetic_order": "none"}, "notes_on_the_results": {"notes": ["It is zero, since the crystal has an inversion centre.", "The remaining notes are on the crystal's structure and ground state.", "The crystal's relaxation began in space group Cc with 20 atoms in the primitive cell, and ended within 0.03 Å of the higher symmetry of space group C2/c.", "Without spin–orbit coupling, a wide gap in r²SCAN of an oxide of Bi is typically within about 10% of the measured edge of absorption."]}}